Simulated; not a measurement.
{"series": "A film of a wurtzite-type crystal (0001), 10 cation planes thick, at the polar bulk's lattice, between Mo(110) electrodes", "what_changes": "the film", "about": "These values are gathered from the members' own records, and the series may have further members that aren't given here. A pair of members is compared in the methods that have both. The methods disagree on it if two put it in opposite orders, each by more than any stated margin, and it's otherwise too close to tell if one is within that margin. Signs are counted likewise. A percentage is null where the mean size is within the margin. Agreement between methods doesn't show that they're right.", "quantities": [{"quantity": "the electron barrier at the top electrode, with the polarisation pointing towards it, with HSE06's band edges, in eV", "methods_and_checks": ["Each is a shorted, periodic stack at 0 K, relaxed in r²SCAN+rVV10 in VASP from one domain, with interfaces that the learned potential PET-MAD proposed. The other methods are single points on that structure. The electrodes are strained onto the film, by amounts and in cells that can differ between members. An alloy is one ordered arrangement. A stack with an electrode of pure Fe, Co or Ni has collinear spin, and any other has no spin, even if it's magnetic. A barrier is the distance from the Fermi level to the film's band edge, extrapolated to its outermost cations along the straight line of the electrostatic potential at its middle's atoms, whose slope is the field. In a polar (001) fluorite that line is fitted with a tail from each face, which falls to 31% a plane, so its field is the one that the middle would have without the faces' distortions. The values with HSE06's edges are r²SCAN+rVV10's, moved by HSE06's shift of the edge in the film's bulk, so for one bulk their changes are r²SCAN+rVV10's own. These ideal interfaces miss our marks against measured ones, which are rough, oxidised and full of defects. Our 52 barriers with HSE06's edges are a mean of 0.6 eV (28%) off, counting three that we couldn't calculate as wholly wrong, and their changes between electrodes 0.47 eV (94%), with 71% of signs right. In GaN the Fermi level always came out too near the valence band, by up to 1.2 eV. In our own tests, HSE06 in the whole stack differed from its edges alone by a mean of 0.15 eV, and by up to 0.7 (25%). An electrode twice as thick moved two stacks' barriers by up to 0.07 eV (3%), and Quantum ESPRESSO matched VASP's PBEsol barriers to a mean of 0.01 eV (under 1%). Faces of nearly the same energy can have very different barriers, and the search can miss a lower one. Between HfO₂, Hf₀.₅Zr₀.₅O₂ and ZrO₂ on one electrode, beyond the usual shift between those films, 30% of the barriers differed by over 0.25 eV (14% of their mean), and the worst by 2.5 eV, which can reverse the change on switching. So such a difference may come from the face that was found, and not from the film or electrode."], "members": [{"member": "AlN", "note": "Its cell has 42 Å², with an electrode strained by up to 1%. It has doubts on the k-mesh.", "HSE06's edges on r²SCAN+rVV10's line-up": 3.02}, {"member": "Al₀.₆₇Sc₀.₃₃N", "note": "Its cell has 83 Å², with an electrode strained by up to 4%.", "HSE06's edges on r²SCAN+rVV10's line-up": 1.77}]}, {"quantity": "the electron barrier at the top electrode, with the polarisation pointing towards it, in eV", "methods_and_checks": ["Each is a shorted, periodic stack at 0 K, relaxed in r²SCAN+rVV10 in VASP from one domain, with interfaces that the learned potential PET-MAD proposed. The other methods are single points on that structure. The electrodes are strained onto the film, by amounts and in cells that can differ between members. An alloy is one ordered arrangement. A stack with an electrode of pure Fe, Co or Ni has collinear spin, and any other has no spin, even if it's magnetic. A barrier is the distance from the Fermi level to the film's band edge, extrapolated to its outermost cations along the straight line of the electrostatic potential at its middle's atoms, whose slope is the field. In a polar (001) fluorite that line is fitted with a tail from each face, which falls to 31% a plane, so its field is the one that the middle would have without the faces' distortions. These ideal interfaces miss our marks against measured ones, which are rough, oxidised and full of defects. Our 52 barriers with HSE06's edges are a mean of 0.6 eV (28%) off, counting three that we couldn't calculate as wholly wrong, and their changes between electrodes 0.47 eV (94%), with 71% of signs right. In GaN the Fermi level always came out too near the valence band, by up to 1.2 eV. In our own tests, HSE06 in the whole stack differed from its edges alone by a mean of 0.15 eV, and by up to 0.7 (25%). An electrode twice as thick moved two stacks' barriers by up to 0.07 eV (3%), and Quantum ESPRESSO matched VASP's PBEsol barriers to a mean of 0.01 eV (under 1%). Faces of nearly the same energy can have very different barriers, and the search can miss a lower one. Between HfO₂, Hf₀.₅Zr₀.₅O₂ and ZrO₂ on one electrode, beyond the usual shift between those films, 30% of the barriers differed by over 0.25 eV (14% of their mean), and the worst by 2.5 eV, which can reverse the change on switching. So such a difference may come from the face that was found, and not from the film or electrode."], "members": [{"member": "AlN", "note": "Its cell has 42 Å², with an electrode strained by up to 1%. It has doubts on the k-mesh.", "r²SCAN+rVV10": 2.92, "PBEsol": 2.45, "LDA": 2.54, "RPBE": 2.54, "TASK": 3.71}, {"member": "Al₀.₆₇Sc₀.₃₃N", "note": "Its cell has 83 Å², with an electrode strained by up to 4%.", "r²SCAN+rVV10": 1.43, "PBEsol": 1.17, "LDA": 1.12, "RPBE": 1.27, "TASK": 1.79}], "agreement": {"margin": 0.05, "all methods": {"on_each_member's_sign": {"agree": 2, "disagree": 0}, "on_each_pair's_order": {"agree": 1, "disagree": 0}}, "PBEsol against r²SCAN+rVV10": {"on_each_member's_sign": {"agree": 2, "disagree": 0}, "on_each_pair's_order": {"agree": 1, "disagree": 0}, "mean_difference": -0.365, "mean_absolute_difference_as_percent_of_the_mean_size": 16.8, "mean_absolute_difference_in_changes_between_members_as_percent_of_their_mean_size": 14.1}, "LDA against r²SCAN+rVV10": {"on_each_member's_sign": {"agree": 2, "disagree": 0}, "on_each_pair's_order": {"agree": 1, "disagree": 0}, "mean_difference": -0.345, "mean_absolute_difference_as_percent_of_the_mean_size": 15.9, "mean_absolute_difference_in_changes_between_members_as_percent_of_their_mean_size": 4.7}, "RPBE against r²SCAN+rVV10": {"on_each_member's_sign": {"agree": 2, "disagree": 0}, "on_each_pair's_order": {"agree": 1, "disagree": 0}, "mean_difference": -0.27, "mean_absolute_difference_as_percent_of_the_mean_size": 12.4, "mean_absolute_difference_in_changes_between_members_as_percent_of_their_mean_size": 14.8}, "TASK against r²SCAN+rVV10": {"on_each_member's_sign": {"agree": 2, "disagree": 0}, "on_each_pair's_order": {"agree": 1, "disagree": 0}, "mean_difference": 0.575, "mean_absolute_difference_as_percent_of_the_mean_size": 26.4, "mean_absolute_difference_in_changes_between_members_as_percent_of_their_mean_size": 28.9}}}, {"quantity": "the electron barrier at the top electrode, with the polarisation pointing away from it, with HSE06's band edges, in eV", "methods_and_checks": ["Each is a shorted, periodic stack at 0 K, relaxed in r²SCAN+rVV10 in VASP from one domain, with interfaces that the learned potential PET-MAD proposed. The other methods are single points on that structure. The electrodes are strained onto the film, by amounts and in cells that can differ between members. An alloy is one ordered arrangement. A stack with an electrode of pure Fe, Co or Ni has collinear spin, and any other has no spin, even if it's magnetic. A barrier is the distance from the Fermi level to the film's band edge, extrapolated to its outermost cations along the straight line of the electrostatic potential at its middle's atoms, whose slope is the field. In a polar (001) fluorite that line is fitted with a tail from each face, which falls to 31% a plane, so its field is the one that the middle would have without the faces' distortions. The values with HSE06's edges are r²SCAN+rVV10's, moved by HSE06's shift of the edge in the film's bulk, so for one bulk their changes are r²SCAN+rVV10's own. These ideal interfaces miss our marks against measured ones, which are rough, oxidised and full of defects. Our 52 barriers with HSE06's edges are a mean of 0.6 eV (28%) off, counting three that we couldn't calculate as wholly wrong, and their changes between electrodes 0.47 eV (94%), with 71% of signs right. In GaN the Fermi level always came out too near the valence band, by up to 1.2 eV. In our own tests, HSE06 in the whole stack differed from its edges alone by a mean of 0.15 eV, and by up to 0.7 (25%). An electrode twice as thick moved two stacks' barriers by up to 0.07 eV (3%), and Quantum ESPRESSO matched VASP's PBEsol barriers to a mean of 0.01 eV (under 1%). Faces of nearly the same energy can have very different barriers, and the search can miss a lower one. Between HfO₂, Hf₀.₅Zr₀.₅O₂ and ZrO₂ on one electrode, beyond the usual shift between those films, 30% of the barriers differed by over 0.25 eV (14% of their mean), and the worst by 2.5 eV, which can reverse the change on switching. So such a difference may come from the face that was found, and not from the film or electrode."], "members": [{"member": "AlN", "note": "Its cell has 42 Å², with an electrode strained by up to 1%. It has doubts on the k-mesh.", "HSE06's edges on r²SCAN+rVV10's line-up": 2.37}, {"member": "Al₀.₆₇Sc₀.₃₃N", "note": "Its cell has 83 Å², with an electrode strained by up to 4%.", "HSE06's edges on r²SCAN+rVV10's line-up": 1.36}]}, {"quantity": "the electron barrier at the top electrode, with the polarisation pointing away from it, in eV", "methods_and_checks": ["Each is a shorted, periodic stack at 0 K, relaxed in r²SCAN+rVV10 in VASP from one domain, with interfaces that the learned potential PET-MAD proposed. The other methods are single points on that structure. The electrodes are strained onto the film, by amounts and in cells that can differ between members. An alloy is one ordered arrangement. A stack with an electrode of pure Fe, Co or Ni has collinear spin, and any other has no spin, even if it's magnetic. A barrier is the distance from the Fermi level to the film's band edge, extrapolated to its outermost cations along the straight line of the electrostatic potential at its middle's atoms, whose slope is the field. In a polar (001) fluorite that line is fitted with a tail from each face, which falls to 31% a plane, so its field is the one that the middle would have without the faces' distortions. These ideal interfaces miss our marks against measured ones, which are rough, oxidised and full of defects. Our 52 barriers with HSE06's edges are a mean of 0.6 eV (28%) off, counting three that we couldn't calculate as wholly wrong, and their changes between electrodes 0.47 eV (94%), with 71% of signs right. In GaN the Fermi level always came out too near the valence band, by up to 1.2 eV. In our own tests, HSE06 in the whole stack differed from its edges alone by a mean of 0.15 eV, and by up to 0.7 (25%). An electrode twice as thick moved two stacks' barriers by up to 0.07 eV (3%), and Quantum ESPRESSO matched VASP's PBEsol barriers to a mean of 0.01 eV (under 1%). Faces of nearly the same energy can have very different barriers, and the search can miss a lower one. Between HfO₂, Hf₀.₅Zr₀.₅O₂ and ZrO₂ on one electrode, beyond the usual shift between those films, 30% of the barriers differed by over 0.25 eV (14% of their mean), and the worst by 2.5 eV, which can reverse the change on switching. So such a difference may come from the face that was found, and not from the film or electrode."], "members": [{"member": "AlN", "note": "Its cell has 42 Å², with an electrode strained by up to 1%. It has doubts on the k-mesh.", "r²SCAN+rVV10": 2.28, "PBEsol": 1.85, "LDA": 1.95, "RPBE": 1.92, "TASK": 3.02}, {"member": "Al₀.₆₇Sc₀.₃₃N", "note": "Its cell has 83 Å², with an electrode strained by up to 4%.", "r²SCAN+rVV10": 1.02, "PBEsol": 0.8, "LDA": 0.76, "RPBE": 0.89, "TASK": 1.35}], "agreement": {"margin": 0.05, "all methods": {"on_each_member's_sign": {"agree": 2, "disagree": 0}, "on_each_pair's_order": {"agree": 1, "disagree": 0}}, "PBEsol against r²SCAN+rVV10": {"on_each_member's_sign": {"agree": 2, "disagree": 0}, "on_each_pair's_order": {"agree": 1, "disagree": 0}, "mean_difference": -0.325, "mean_absolute_difference_as_percent_of_the_mean_size": 19.7, "mean_absolute_difference_in_changes_between_members_as_percent_of_their_mean_size": 16.7}, "LDA against r²SCAN+rVV10": {"on_each_member's_sign": {"agree": 2, "disagree": 0}, "on_each_pair's_order": {"agree": 1, "disagree": 0}, "mean_difference": -0.295, "mean_absolute_difference_as_percent_of_the_mean_size": 17.9, "mean_absolute_difference_in_changes_between_members_as_percent_of_their_mean_size": 5.6}, "RPBE against r²SCAN+rVV10": {"on_each_member's_sign": {"agree": 2, "disagree": 0}, "on_each_pair's_order": {"agree": 1, "disagree": 0}, "mean_difference": -0.245, "mean_absolute_difference_as_percent_of_the_mean_size": 14.8, "mean_absolute_difference_in_changes_between_members_as_percent_of_their_mean_size": 18.3}, "TASK against r²SCAN+rVV10": {"on_each_member's_sign": {"agree": 2, "disagree": 0}, "on_each_pair's_order": {"agree": 1, "disagree": 0}, "mean_difference": 0.535, "mean_absolute_difference_as_percent_of_the_mean_size": 32.4, "mean_absolute_difference_in_changes_between_members_as_percent_of_their_mean_size": 32.5}}}, {"quantity": "the upward polarisation in the film's middle, as a share of the bulk's at the same strain, after relaxing from the upward state", "methods_and_checks": ["Each is a shorted, periodic stack at 0 K, relaxed in r²SCAN+rVV10 in VASP from one domain, with interfaces that the learned potential PET-MAD proposed. The other methods are single points on that structure. The electrodes are strained onto the film, by amounts and in cells that can differ between members. An alloy is one ordered arrangement. A stack with an electrode of pure Fe, Co or Ni has collinear spin, and any other has no spin, even if it's magnetic. The barriers' changes on switching also miss our mark. Eight are a mean of 0.7 eV (130%) from measured ones, which is worse than guessing no change. SrRuO₃'s screening length on BaTiO₃ is 2.1 and 3.4 times two measured ones. An electrode twice as thick moved two stacks' changes by 0.05 eV (14 and 10%). Faces of nearly the same energy can have very different barriers, and the search can miss a lower one. Between HfO₂, Hf₀.₅Zr₀.₅O₂ and ZrO₂ on one electrode, beyond the usual shift between those films, 30% of the barriers differed by over 0.25 eV (14% of their mean), and the worst by 2.5 eV, which can reverse the change on switching. So such a difference may come from the face that was found, and not from the film or electrode."], "members": [{"member": "AlN", "note": "Its cell has 42 Å², with an electrode strained by up to 1%. It has doubts on the k-mesh.", "r²SCAN+rVV10": 1.01}, {"member": "Al₀.₆₇Sc₀.₃₃N", "note": "Its cell has 83 Å², with an electrode strained by up to 4%.", "r²SCAN+rVV10": 1.02}]}, {"quantity": "the top electrode's electron barrier with the polarisation pointing away from it, less that with it pointing towards it, in eV", "methods_and_checks": ["Each is a shorted, periodic stack at 0 K, relaxed in r²SCAN+rVV10 in VASP from one domain, with interfaces that the learned potential PET-MAD proposed. The other methods are single points on that structure. The electrodes are strained onto the film, by amounts and in cells that can differ between members. An alloy is one ordered arrangement. A stack with an electrode of pure Fe, Co or Ni has collinear spin, and any other has no spin, even if it's magnetic. A barrier is the distance from the Fermi level to the film's band edge, extrapolated to its outermost cations along the straight line of the electrostatic potential at its middle's atoms, whose slope is the field. In a polar (001) fluorite that line is fitted with a tail from each face, which falls to 31% a plane, so its field is the one that the middle would have without the faces' distortions. A cubic electrode on a perovskite starts from one registry in both polarities, and otherwise each polarity has its own lowest interfaces. A change in their bonding can outweigh the imperfect screening, and reverse the sign. The barriers' changes on switching also miss our mark. Eight are a mean of 0.7 eV (130%) from measured ones, which is worse than guessing no change. SrRuO₃'s screening length on BaTiO₃ is 2.1 and 3.4 times two measured ones. An electrode twice as thick moved two stacks' changes by 0.05 eV (14 and 10%). Faces of nearly the same energy can have very different barriers, and the search can miss a lower one. Between HfO₂, Hf₀.₅Zr₀.₅O₂ and ZrO₂ on one electrode, beyond the usual shift between those films, 30% of the barriers differed by over 0.25 eV (14% of their mean), and the worst by 2.5 eV, which can reverse the change on switching. So such a difference may come from the face that was found, and not from the film or electrode."], "members": [{"member": "AlN", "note": "Its cell has 42 Å², with an electrode strained by up to 1%. It has doubts on the k-mesh.", "r²SCAN+rVV10": -0.65, "PBEsol": -0.6, "LDA": -0.59, "RPBE": -0.62, "TASK": -0.69}, {"member": "Al₀.₆₇Sc₀.₃₃N", "note": "Its cell has 83 Å², with an electrode strained by up to 4%.", "r²SCAN+rVV10": -0.41, "PBEsol": -0.36, "LDA": -0.35, "RPBE": -0.38, "TASK": -0.44}], "agreement": {"margin": 0.05, "all methods": {"on_each_member's_sign": {"agree": 2, "disagree": 0}, "on_each_pair's_order": {"agree": 1, "disagree": 0}}, "PBEsol against r²SCAN+rVV10": {"on_each_member's_sign": {"agree": 2, "disagree": 0}, "on_each_pair's_order": {"agree": 1, "disagree": 0}, "mean_difference": 0.05, "mean_absolute_difference_as_percent_of_the_mean_size": 9.4, "mean_absolute_difference_in_changes_between_members_as_percent_of_their_mean_size": 0.0}, "LDA against r²SCAN+rVV10": {"on_each_member's_sign": {"agree": 2, "disagree": 0}, "on_each_pair's_order": {"agree": 1, "disagree": 0}, "mean_difference": 0.06, "mean_absolute_difference_as_percent_of_the_mean_size": 11.3, "mean_absolute_difference_in_changes_between_members_as_percent_of_their_mean_size": 0.0}, "RPBE against r²SCAN+rVV10": {"on_each_member's_sign": {"agree": 2, "disagree": 0}, "on_each_pair's_order": {"agree": 1, "disagree": 0}, "mean_difference": 0.03, "mean_absolute_difference_as_percent_of_the_mean_size": 5.7, "mean_absolute_difference_in_changes_between_members_as_percent_of_their_mean_size": 0.0}, "TASK against r²SCAN+rVV10": {"on_each_member's_sign": {"agree": 2, "disagree": 0}, "on_each_pair's_order": {"agree": 1, "disagree": 0}, "mean_difference": -0.035, "mean_absolute_difference_as_percent_of_the_mean_size": 6.6, "mean_absolute_difference_in_changes_between_members_as_percent_of_their_mean_size": 4.2}}}, {"quantity": "the top electrode's effective screening length, in Å", "methods_and_checks": ["Each is a shorted, periodic stack at 0 K, relaxed in r²SCAN+rVV10 in VASP from one domain, with interfaces that the learned potential PET-MAD proposed. The other methods are single points on that structure. The electrodes are strained onto the film, by amounts and in cells that can differ between members. An alloy is one ordered arrangement. A stack with an electrode of pure Fe, Co or Ni has collinear spin, and any other has no spin, even if it's magnetic. A barrier is the distance from the Fermi level to the film's band edge, extrapolated to its outermost cations along the straight line of the electrostatic potential at its middle's atoms, whose slope is the field. In a polar (001) fluorite that line is fitted with a tail from each face, which falls to 31% a plane, so its field is the one that the middle would have without the faces' distortions. The effective screening length is ε₀ times the barrier's change on switching, over the displacement field's. A cubic electrode on a perovskite starts from one registry in both polarities, and otherwise each polarity has its own lowest interfaces. A change in their bonding can outweigh the imperfect screening, and reverse the sign. The barriers' changes on switching also miss our mark. Eight are a mean of 0.7 eV (130%) from measured ones, which is worse than guessing no change. SrRuO₃'s screening length on BaTiO₃ is 2.1 and 3.4 times two measured ones. An electrode twice as thick moved two stacks' changes by 0.05 eV (14 and 10%). Faces of nearly the same energy can have very different barriers, and the search can miss a lower one. Between HfO₂, Hf₀.₅Zr₀.₅O₂ and ZrO₂ on one electrode, beyond the usual shift between those films, 30% of the barriers differed by over 0.25 eV (14% of their mean), and the worst by 2.5 eV, which can reverse the change on switching. So such a difference may come from the face that was found, and not from the film or electrode."], "members": [{"member": "AlN", "note": "Its cell has 42 Å², with an electrode strained by up to 1%. It has doubts on the k-mesh.", "r²SCAN+rVV10": -0.021}, {"member": "Al₀.₆₇Sc₀.₃₃N", "note": "Its cell has 83 Å², with an electrode strained by up to 4%.", "r²SCAN+rVV10": -0.016}]}, {"quantity": "the field along the polarisation, in MV/cm", "methods_and_checks": ["Each is a shorted, periodic stack at 0 K, relaxed in r²SCAN+rVV10 in VASP from one domain, with interfaces that the learned potential PET-MAD proposed. The other methods are single points on that structure. The electrodes are strained onto the film, by amounts and in cells that can differ between members. An alloy is one ordered arrangement. A stack with an electrode of pure Fe, Co or Ni has collinear spin, and any other has no spin, even if it's magnetic. A barrier is the distance from the Fermi level to the film's band edge, extrapolated to its outermost cations along the straight line of the electrostatic potential at its middle's atoms, whose slope is the field. In a polar (001) fluorite that line is fitted with a tail from each face, which falls to 31% a plane, so its field is the one that the middle would have without the faces' distortions. A cubic electrode on a perovskite starts from one registry in both polarities, and otherwise each polarity has its own lowest interfaces. A change in their bonding can outweigh the imperfect screening, and reverse the sign. The barriers' changes on switching also miss our mark. Eight are a mean of 0.7 eV (130%) from measured ones, which is worse than guessing no change. SrRuO₃'s screening length on BaTiO₃ is 2.1 and 3.4 times two measured ones. An electrode twice as thick moved two stacks' changes by 0.05 eV (14 and 10%). Faces of nearly the same energy can have very different barriers, and the search can miss a lower one. Between HfO₂, Hf₀.₅Zr₀.₅O₂ and ZrO₂ on one electrode, beyond the usual shift between those films, 30% of the barriers differed by over 0.25 eV (14% of their mean), and the worst by 2.5 eV, which can reverse the change on switching. So such a difference may come from the face that was found, and not from the film or electrode."], "members": [{"member": "AlN", "note": "Its cell has 42 Å², with an electrode strained by up to 1%. It has doubts on the k-mesh.", "r²SCAN+rVV10": 2.89, "PBEsol": 2.69, "LDA": 2.62, "RPBE": 2.76, "TASK": 3.09}, {"member": "Al₀.₆₇Sc₀.₃₃N", "note": "Its cell has 83 Å², with an electrode strained by up to 4%.", "r²SCAN+rVV10": 1.82, "PBEsol": 1.63, "LDA": 1.57, "RPBE": 1.71, "TASK": 1.98}], "agreement": {"margin": 0.3, "all methods": {"on_each_member's_sign": {"agree": 2, "disagree": 0}, "on_each_pair's_order": {"agree": 1, "disagree": 0}}, "PBEsol against r²SCAN+rVV10": {"on_each_member's_sign": {"agree": 2, "disagree": 0}, "on_each_pair's_order": {"agree": 1, "disagree": 0}, "mean_difference": -0.195, "mean_absolute_difference_as_percent_of_the_mean_size": 8.3, "mean_absolute_difference_in_changes_between_members_as_percent_of_their_mean_size": 0.9}, "LDA against r²SCAN+rVV10": {"on_each_member's_sign": {"agree": 2, "disagree": 0}, "on_each_pair's_order": {"agree": 1, "disagree": 0}, "mean_difference": -0.26, "mean_absolute_difference_as_percent_of_the_mean_size": 11.0, "mean_absolute_difference_in_changes_between_members_as_percent_of_their_mean_size": 1.9}, "RPBE against r²SCAN+rVV10": {"on_each_member's_sign": {"agree": 2, "disagree": 0}, "on_each_pair's_order": {"agree": 1, "disagree": 0}, "mean_difference": -0.12, "mean_absolute_difference_as_percent_of_the_mean_size": 5.1, "mean_absolute_difference_in_changes_between_members_as_percent_of_their_mean_size": 1.9}, "TASK against r²SCAN+rVV10": {"on_each_member's_sign": {"agree": 2, "disagree": 0}, "on_each_pair's_order": {"agree": 1, "disagree": 0}, "mean_difference": 0.18, "mean_absolute_difference_as_percent_of_the_mean_size": 7.6, "mean_absolute_difference_in_changes_between_members_as_percent_of_their_mean_size": 3.7}}}]}